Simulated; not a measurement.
{"subject": "Diffusion of one Mo adatom on Co(0001) with Sb in a quarter of its top layer", "series": ["Adatoms on Co(0001) with Sb in a quarter of its top layer, in which the adatom changes", "Mo adatoms on Co(0001), with a solute in a quarter of its top layer, in which the solute changes"], "substrate": "The cell has Co₆₀Sb₄ and one adatom, in 10.06 × 10.06 Å at 60°, and is 22.0 Å high. It was cut from the hcp crystal (a = 2.516 Å in RPBE, and r²SCAN+rVV10's c/a of 1.626), with close-packed rows along x, and its lowest 32 atoms are held. The added element's arrangement is a chosen model, p(2×2), and wasn't compared with others, such as mixed, clustered or misfitted ones. In RPBE the slab's moments of over 0.3 μB are all parallel. The clean slab was relaxed in each semilocal method, also from one random shake, which found nothing lower by over 0.02 eV. No other reconstruction was tried, whatever the real face does.", "method": {"RPBE": "Plane-wave PAW in the DFT code, with a cutoff of 420 eV (the middle of a smooth one), 3 × 3 k-points centred on Γ, Gaussian smearing of 0.15 eV extrapolated to zero, and a dipole correction. Spin is collinear, with a free moment. Each site and saddle is converged to 0.03 eV/Å on DFT's own forces, and each saddle's DFT curvature along its path is negative or nearly zero, unless a doubt says otherwise. Forces had an SCF tolerance of 1e-6 eV an atom, which is looser than the default. Each energy had the default, and the program's search for lower electronic states. In a magnetic slab that search keeps the order of the slab's moments.", "r²SCAN+rVV10": "Converged in the same way at its own lattice constant (-2.1%), with a cutoff of 510 eV. RPBE's points didn't give its barriers, so it had a search of its own, from those paths.", "search": "The learned potential PET-OMat-S v1.0.0, corrected to this case's 24 RPBE points, proposed the structures. From 9 unlike places it found 2 sites and traced 1 path between sites, and 5 exchanges with one surface atom, of which DFT followed the lowest if it came within about 0.6 eV of the hops. Every energy here is DFT's, but which sites a saddle joins, and the stability of each point in other directions, rest on that corrected potential.", "left_out": "The energies have no zero-point or thermal part, and no spin–orbit coupling. The cell is neutral, and the surface has no defects but those named."}, "known_errors": ["No measurement on a strained, capped, alloyed or partly covered metal was compared. Against 87 measured barriers on flat faces, mostly of metals, r²SCAN+rVV10's median error is 26% (0.08 eV), more often too high than too low, which misses our mark of 20%. Between cases that share an adatom or a substrate and differ by over 0.1 eV, it has the right order in 169 of 186 pairs, with a mean error of 47% of the mean difference. The measurements have errors too, and those of different laboratories sometimes differ severalfold. On the 67 that all three have, the median errors are 25% in r²SCAN+rVV10, 26% in PBEsol and 19% in RPBE.", "Against 26 measured adsorption energies of metal atoms, nearly all on metals, r²SCAN+rVV10's median error is 26% (0.53 eV; always guessing the measured median gives 15%), and it binds too strongly in 21. That misses our mark of 10%.", "A harder search from other starts, begun on another potential, was made for 24 random cases of this sort. It changed none of 31 barriers by over 0.03 eV, and 2 more had a value in only one of the searches. Rearranged structures are only met by chance, and it met one over 0.1 eV below the usual search's lowest in 1 of those cases. In one its lowest site was 1.6 eV (20%) higher.", "In 15 random cases on flat metals, two more layers with a finer k-mesh and more vacuum changed barriers by a mean of 0.01 eV (2% of their mean size) and at most 0.03 eV, and adsorption energies by a mean of 0.04 eV (1% or less of their mean size) and at most 0.14 eV. In 1 case the larger cell gave no barrier. In one more the two cells' lowest sites were unlike structures, 2.8 eV apart.", "In 11 random cases on flat metals, a wider cell changed barriers by a mean of 0.01 eV (3% of their mean size) and at most 0.07 eV, and adsorption energies by a mean of 0.04 eV (1% of their mean size) and at most 0.11 eV. In one more the two cells' lowest sites were unlike structures, 1.1 eV apart."], "meanings": "An adsorption energy is from the clean slab and the free atom, and is negative where the atom binds. A barrier for hopping is the highest saddle on the lowest route that was found from the adatom's lowest site to a copy of it, less that site's energy. A structure counts as rearranged, and not as a site, if an atom of the slab has left its place, or if the adatom lies over 2 Å below where it would touch the slab from above (by covalent radii). In an exchange the adatom takes a surface atom's place, and that atom becomes the adatom. Its barrier also counts from the lowest site.", "doubts": ["Some of these results are doubtful; see the notes after them."], "energies_eV": {"barrier for hopping, in the easiest direction": {"RPBE": 0.498, "r²SCAN+rVV10": 0.603}, "barrier for exchange with a surface atom": {"RPBE": 0.484, "r²SCAN+rVV10": 0.718}, "adsorption energy": {"RPBE": -3.06, "r²SCAN+rVV10": -3.076}, "energy after an exchange, from the adatom's lowest site": {"RPBE": -1.862}, "adsorption energy in the rearranged structure": {"RPBE": -4.922}}, "rates_per_second": {"about": "At 25, 100, 250 and 400 °C, for crossing one copy of that saddle from the site that its barrier counts from, by transition-state theory with no tunnelling or recrossing. Every method takes RPBE's prefactors, which treat the adatom alone, on a held slab, as a quantum harmonic oscillator. The prefactors haven't been checked against measurements, and an error of 0.1 eV in a barrier changes a rate 49-fold at 25 °C and 5.6-fold at 400 °C.", "hopping, in the easiest direction": {"prefactor": "1.9e12, 1.9e12, 1.9e12, 1.9e12 (from vibrations of 3.0, 3.1 and 5.2 THz at the site, and 4.5 and 5.7 THz across the saddle)", "RPBE": "7.2e3, 3.6e5, 3.0e7, 3.6e8", "r²SCAN+rVV10": "1.2e2, 1.4e4, 3.0e6, 5.8e7"}, "exchange with a surface atom": {"prefactor": "1.9e12, 1.9e12, 1.9e12, 1.9e12 (assumed to be that for hopping in the easiest direction, so these rates may be tenfold off or more)", "RPBE": "1.2e4, 5.5e5, 4.1e7, 4.5e8", "r²SCAN+rVV10": "1.4e0, 3.8e2, 2.3e5, 8.0e6"}}, "routes_in_RPBE": {"barrier for hopping, in the easiest direction": "Routes of this height span the whole plane. On the corrected potential one of them has 2 moves, of 2.9 and 2.9 Å, and advances by (-5.0, 0.0) Å.", "barrier for exchange with a surface atom": "On the corrected potential the Sb atom that is pushed out ends 4.7 Å from where the adatom was."}, "sites_and_saddles_in_RPBE": {"lowest site": {"place": "an hcp hollow (above an atom of the second layer)", "nearest_neighbours_A": "3 Co at 2.32", "height_over_the_clean_slab's_outermost_atom_A": 0.81, "most_displaced_atom_of_the_slab": "Sb, by 0.27 Å", "adatom's_Bader_charge_e": 0.37, "adatom's_Hirshfeld_moment_muB_along_the_top_layer's": -0.68, "change_in_the_work_function_eV": -0.47, "atoms_around_the_adatom_A": "Mo 0.00 0.00 0.00; Co 1.32 -0.76 -1.75; Co 0.00 1.52 -1.75; Co -1.32 -0.76 -1.75; Sb 0.00 -2.88 -0.59; Sb -2.50 1.44 -0.59; Sb 2.50 1.44 -0.59; Co 0.00 0.00 -3.72; Co -2.44 -2.91 -1.77; Co 2.44 -2.91 -1.77; Co 1.30 3.57 -1.77; Co 3.74 -0.65 -1.77; Co -1.30 3.57 -1.77; Co -3.74 -0.65 -1.77"}, "saddle of the hop": {"energy_over_the_lowest_site_eV": 0.498, "place": "0.2 Å from the site atop an atom", "nearest_neighbours_A": "1 Co at 2.14, 1 Co at 2.67, 1 Sb at 2.69", "height_over_the_clean_slab's_outermost_atom_A": 0.78, "most_displaced_atom_of_the_slab": "Sb, by 0.60 Å", "adatom's_Bader_charge_e": 0.37, "adatom's_Hirshfeld_moment_muB_along_the_top_layer's": -0.82, "change_in_the_work_function_eV": -0.33, "adatom's_rough_share_of_the_motion_along_the_path": 0.82, "atoms_around_the_adatom_A": "Mo 0.00 0.00 0.00; Co -0.11 -0.43 -2.09; Co -1.05 1.88 -1.58; Sb 1.41 2.27 -0.31; Co 2.30 -0.06 -1.57; Sb -1.32 -2.44 -0.45; Co -2.48 -0.29 -1.59; Co 1.12 -2.41 -1.62; Co 1.24 0.52 -3.73; Co -1.34 0.52 -3.76"}, "saddle of the exchange": {"energy_over_the_lowest_site_eV": 0.484, "nearest_neighbours_A": "2 Co at 2.22, 2 Co at 2.63, 1 Sb at 2.67", "height_over_the_clean_slab's_outermost_atom_A": 0.02, "most_displaced_atom_of_the_slab": "Sb, by 1.52 Å, with its neighbours 2 Co at 2.59, 1 Mo at 2.67 Å", "adatom's_Bader_charge_e": 0.43, "adatom's_Hirshfeld_moment_muB_along_the_top_layer's": -0.5, "change_in_the_work_function_eV": -0.01, "adatom's_rough_share_of_the_motion_along_the_path": 0.54, "atoms_around_the_adatom_A": "Mo 0.00 0.00 0.00; Co 1.81 -0.76 -1.04; Co 0.25 1.95 -1.04; Co -2.16 1.21 -0.89; Co -0.03 -2.47 -0.89; Sb -2.16 -1.24 0.98; Co 0.04 0.03 -2.69; Co 2.62 1.52 -0.95; Co -1.19 -2.11 -2.94; Co -2.43 0.03 -2.94; Co 1.34 -2.12 -2.96; Co -1.17 2.22 -2.96; Co -2.46 -2.89 -0.99; Co -3.74 -0.68 -0.99; Co 2.62 -2.89 -0.93; Co -1.20 3.72 -0.93; Co 2.66 0.10 -3.02; Co 1.41 2.25 -3.02; Sb 3.97 -0.70 0.29; Sb 1.38 3.79 0.29"}, "end of the exchange": {"energy_over_the_lowest_site_eV": -1.862, "nearest_neighbours_A": "2 Co at 2.51, 4 Co at 2.54, 2 Co at 2.55, 1 Co at 2.57, 1 Sb at 2.76", "height_over_the_clean_slab's_outermost_atom_A": -0.86, "most_displaced_atom_of_the_slab": "Sb, by 2.18 Å, with its neighbours 2 Co at 2.57, 1 Mo at 2.76 Å", "place": "in the place of the atom that it pushed out", "adatom's_Bader_charge_e": 0.49, "adatom's_Hirshfeld_moment_muB_along_the_top_layer's": -0.52, "change_in_the_work_function_eV": 0.11, "atoms_around_the_adatom_A": "Mo 0.00 0.00 0.00; Co 0.02 -1.45 -2.05; Co -1.25 0.74 -2.05; Co 2.54 0.01 -0.08; Co 1.28 2.19 -0.08; Co -1.25 2.22 -0.07; Co 1.30 -2.19 -0.07; Co -2.55 0.04 -0.05; Co -1.24 -2.23 -0.05; Co 1.30 0.75 -2.08; Sb -1.52 -0.88 2.13; Co -2.48 -1.43 -2.02; Co 2.52 -1.44 -2.04; Co 0.02 2.91 -2.04; Co 0.02 0.01 -4.11"}, "other site 1": {"energy_over_the_lowest_site_eV": 0.046, "place": "an fcc hollow (above no atom of the second layer)", "nearest_neighbours_A": "3 Co at 2.33", "height_over_the_clean_slab's_outermost_atom_A": 0.87, "most_displaced_atom_of_the_slab": "Sb, by 0.21 Å", "adatom's_Bader_charge_e": 0.37, "adatom's_Hirshfeld_moment_muB_along_the_top_layer's": -0.18, "change_in_the_work_function_eV": -0.5, "atoms_around_the_adatom_A": "Mo 0.00 0.00 0.00; Co 1.30 0.75 -1.79; Co -1.30 0.75 -1.79; Co 0.00 -1.50 -1.79; Sb 2.48 -1.43 -0.66; Sb 0.00 2.87 -0.66; Sb -2.48 -1.43 -0.66; Co 0.00 1.47 -3.79; Co -1.28 -0.74 -3.79; Co 1.28 -0.74 -3.79"}}, "in_the_other_searches": {"r²SCAN+rVV10": {"lowest site": {"place": "an fcc hollow (above no atom of the second layer)", "nearest_neighbours_A": "3 Co at 2.42, 3 Sb at 2.86", "size_of_the_adatom's_moment_muB": 1.14}, "saddle of the easiest hop": {"place": "0.4 Å from the site atop an atom", "nearest_neighbours_A": "1 Co at 2.20, 1 Co at 2.65, 1 Sb at 2.67", "size_of_the_adatom's_moment_muB": 1.72}}}, "clean_surface": {"work_function_eV": {"RPBE": 4.28, "r²SCAN+rVV10": 4.52}, "largest_Hirshfeld_moment_of_an_atom_muB": {"RPBE": 1.8, "r²SCAN+rVV10": 1.83}}, "free_atom": {"moment_muB": {"RPBE": 6.0, "r²SCAN+rVV10": 6.0}}, "notes_on_the_results": {"doubts": ["The search met a structure in which the atom has gone beneath the surface, or displaced or reacted with its atoms, and which is 1.86 eV lower in RPBE and 1.41 eV lower in r²SCAN+rVV10. So any barriers are those of a metastable adatom. In RPBE that structure is the exchange's end."]}, "run_times": ["r²SCAN+rVV10 relaxation of a bulk metal in the DFT code (2 atoms): 14 s on 8 vCPUs (AMD EPYC).", "r²SCAN+rVV10 relaxation of a clean slab (64 atoms): 361 s on 16 vCPUs (AMD EPYC).", "RPBE relaxation of a bulk metal in the DFT code (2 atoms): 13 s on 8 vCPUs (AMD EPYC).", "RPBE relaxation of a clean slab, 2 runs (64 atoms): 40 to 179 s each on 16 vCPUs (AMD EPYC, Intel Xeon).", "search for sites and paths on the learned potential PET-OMat-S v1.0.0 (65 atoms): 176 s on 8 vCPUs (AMD EPYC).", "RPBE single points that steer the search in the DFT code, 5 runs (65 atoms): 215 to 563 s each on 16 vCPUs (AMD EPYC, AMD EPYC 9755, Intel Xeon).", "search for sites and paths on the learned potential PET-OMat-S v1.0.0, corrected to the DFT points so far, 14 runs (65 atoms): 167 to 411 s each on 8 vCPUs (AMD EPYC, Intel Xeon).", "RPBE points that settle a minimum, and its search for lower states, in the DFT code, 3 runs (65 atoms): 260 to 629 s each on 16 vCPUs (AMD EPYC, AMD EPYC 9755, Intel Xeon 6975P-C).", "RPBE points that settle a saddle, and its search for lower states, in the DFT code, 3 runs (65 atoms): 319 to 596 s each on 16 vCPUs (AMD EPYC, Intel Xeon).", "RPBE single point of a clean slab, with the search for lower states, in the DFT code (64 atoms): 169 s on 16 vCPUs (AMD EPYC).", "RPBE states of a free atom in the DFT code (1 atoms): 9 s on 8 vCPUs (AMD EPYC).", "RPBE single points for the adatom's vibrations in the DFT code, 2 runs (65 atoms): 361 to 388 s each on 16 vCPUs (Intel Xeon 6975P-C).", "r²SCAN+rVV10 single point of a clean slab, with the search for lower states, in the DFT code (64 atoms): 656 s on 16 vCPUs (AMD EPYC).", "r²SCAN+rVV10 states of a free atom in the DFT code (1 atoms): 32 s on 8 vCPUs (AMD EPYC).", "r²SCAN+rVV10 points that settle a minimum, and its search for lower states, in the DFT code, 4 runs (65 atoms): 590 to 1,420 s each on 16 vCPUs (AMD EPYC, AMD EPYC 9755, Intel Xeon 6975P-C).", "r²SCAN+rVV10 points that settle a saddle, and its search for lower states, in the DFT code, 2 runs (65 atoms): 1,091 to 1,134 s each on 16 vCPUs (AMD EPYC, Intel Xeon).", "r²SCAN+rVV10 single points that steer the search in the DFT code, 3 runs (65 atoms): 328 to 1,649 s each on 16 vCPUs (AMD EPYC, Intel Xeon).", "r²SCAN+rVV10 points that settle a saddle, and its search for lower states, in the DFT code, 2 runs (65 atoms): 54 to 225 s each on one H100.", "r²SCAN+rVV10 single points that steer the search in the DFT code, 3 runs (65 atoms): 25 to 41 s each on one H100.", "r²SCAN+rVV10 points that settle a minimum, and its search for lower states, in the DFT code, 2 runs (65 atoms): 36 to 54 s each on one H100."]}